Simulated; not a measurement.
{"formula": "Li3Ni2H7", "space_group": "I4/mmm", "property": "Bader charges", "method": {"name": "r²SCAN, with Bader's analysis of the density", "program": "our DFT code", "known_error": "In our tests on over 100 crystals, our DFT code's and VASP's mean charges of an element differed by 0.01 e in the median, and by about 0.3 e at most, in perchlorates, where our DFT code's match a calculation with all the electrons."}, "notes": ["Sites are numbered by element in the order of the structure's list, and are given only where an element's atoms differ by 0.05 e or more.", "A Bader charge is not an oxidation state: in a salt it's usually smaller, and in an alloy it also counts how the atoms share the space.", "Our own script averages the atoms' charges, and gives any maximum of the density on a bond between two like atoms of a non-metal or metalloid to those atoms.", "Electrons between the atoms, as in an electride, count as an atom's unless the density has a maximum there.", "The remaining notes are on the crystal's structure and ground state.", "r²SCAN can give a metal moments that are too large, or that the real one lacks, and can choose the wrong order."], "caution": "The crystal's structure or ground state is in some doubt; see the notes after the results.", "structure": {"cell": {"a": 3.245, "c": 16.255}, "sites": [["Li", "2a", 0, 0, 0], ["Li", "4e", 0, 0, 0.182], ["Ni", "4e", 0, 0, 0.4002], ["H", "2b", 0, 0, 0.5], ["H", "4e", 0, 0, 0.3022], ["H", "8g", 0, 0.5, 0.0969]], "relaxed_in": "r²SCAN", "starting_structure": "a calculated one from the Alexandria database"}, "values": {"mean_charges_e": {"Li": 0.89, "Ni": 0.26, "H": -0.46}, "charges_of_unlike_sites_e": {"H1": -0.39, "H2": -0.58, "H3": -0.41}, "mean_basin_volumes_Å3": {"Li": 3.5, "Ni": 12.1, "H": 7.3}}, "ground_state": {"method": "r²SCAN", "program": "our DFT code", "energy_above_hull_meV_per_atom": 0, "magnetic_order": "antiferromagnetic"}, "notes_on_the_results": {"notes": ["The remaining notes are on the crystal's structure and ground state.", "The ground state's bands, in r²SCAN, touch or overlap only slightly, and that functional can close a real gap."]}, "run_times": {"this_property": ["Our DFT code, r²SCAN single point with Bader charges (24 atoms, 512 k-points, spin-polarised): 2.8 min on 16 vCPUs (Intel Xeon)."]}}